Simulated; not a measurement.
{"formula": "Pd4Te", "space_group": "Fdd2", "property": "relaxed structure and formation energy", "method": {"name": "r²SCAN", "program": "our DFT code", "known_error": "On compounds other than oxides and halides in our tests, it missed measured formation enthalpies by 0.06 eV per atom and volumes by 1.6% on average. Its competing phases and elements may have used any of our builds. Put on one zero, their energies agreed within 0.13 meV per atom in nine of ten, but about one magnetic run in fifty ended in another state."}, "notes": ["The values with spin–orbit coupling rest on a further run, with no atom moved. All the others leave it out. In our tests on six compounds, our DFT code and VASP differed by 0.01 eV per atom on average in the coupling's effect on the formation energy.", "The hull is built from a list of measured and predicted phases of these elements, in the same method. Most of those were relaxed by a learned potential and then loosely by DFT, which in a few left the potential's cell as it was.", "In our tests the cohesive energies of 22 transition metals missed by 0.4 eV per atom on average, and a compound carries its elements' errors in proportion.", "The states at the Fermi level are averaged over about 0.1 eV.", "A label such as Pd1 counts that element's sites, in the structure's order.", "The formation energy is relative to fcc Pd (ferromagnetic in r²SCAN, unlike the real metal; the moments lower that metal by about 10 meV per Pd atom) and trigonal Te."], "values": {"formation_energy_eV_per_atom": -0.187, "energy_above_hull_meV_per_atom": 49, "cohesive_energy_eV_per_atom": 3.92, "band_gap_eV": 0.0, "states_at_fermi_level_per_eV_per_atom": 0.65, "unenhanced_sommerfeld_coefficient_mJ_per_K2_per_mol_of_atoms": 1.53, "density_g_per_cm3": 11.09, "volume_Å3_per_atom": 16.56, "magnetic_order": "none", "formation_energy_with_spin_orbit_eV_per_atom": -0.176, "band_gap_with_spin_orbit_eV": 0.0, "states_at_fermi_level_with_spin_orbit_per_eV_per_atom": 0.66, "dimensions_of_bonding": 3, "is_polar": true, "nearest_neighbours_Å": {"Pd–Te": 2.66}, "neighbours": {"Pd1": "3 Te (1 at 2.67, 1 at 2.70 and 1 at 3.15 Å) and 8 Pd at 2.76 to 3.12 Å", "Pd2": "2 Te at 2.66 and 2.84 Å and 9 Pd at 2.76 to 2.98 Å [1 more Te at 3.31 Å]", "Te": "10 Pd at 2.66 to 3.15 Å"}, "lowest_mixture_of_other_formulas": [{"formula": "Pd5Te", "space_group": "C2/m", "share_of_atoms": 0.857, "formation_energy_eV_per_atom": -0.208, "structure_is_by_analogy": true}, {"formula": "Pd3Te2", "space_group": "R32", "share_of_atoms": 0.143, "formation_energy_eV_per_atom": -0.398, "structure_is_from": "OQMD"}], "energy_above_that_mixture_meV_per_atom": 49}, "measured": ["Measured on Pd4Te (primitive cubic): density 11.4 g/cm³ (pycnometry)."], "structure": {"cell": {"a": 9.71, "b": 13.206, "c": 5.167}, "sites": [["Pd", "16b", 0.0548, 0.1977, 0], ["Pd", "16b", 0.0553, 0.1051, 0.5153], ["Te", "8a", 0, 0, 0.0886]], "relaxed_in": "r²SCAN", "before_relaxation": {"source": "a calculated one from the Alexandria database", "space_group": "Fdd2", "cell": {"a": 9.774, "b": 13.389, "c": 5.177}, "sites": [["Pd", "16b", 0.0507, 0.1984, 0], ["Pd", "16b", 0.0524, 0.1037, 0.5155], ["Te", "8a", 0, 0, 0.0827]]}}, "notes_on_the_results": {"notes": ["DFT reaches this structure both by itself and after a learned potential has taken the relaxation's first steps. No distortion of lower symmetry was looked for, except any that an order of spins or orbitals brings, so the crystal may be unstable against one.", "Through its 3 Te, Pd1 shares edges with 4 Pd, and corners with 19 Pd (Pd–Te–Pd 56 to 161°). Through its 2 Te, Pd2 shares edges with 2 Pd, and corners with 14 Pd (Pd–Te–Pd 56 to 149°).", "Another structure of this formula, one built by analogy with a form of Pd₄Se, in space group P-42_1c, lies 8 meV per atom below the crystal. That structure has a formation energy of −0.195 eV per atom and 17.2 Å³ per atom, and is listed with 10 atoms in its primitive cell. On its own mesh of k-points, that structure's gap is zero in r²SCAN.", "The relaxed crystal is itself among the listed phases, one from Alexandria.", "No lower state came from starting with parallel spins."]}, "run_times": {"relaxation_and_ground_state": ["The learned potential PET-MAD, first guess at the structure, which DFT may not use (10 atoms): 12 s on 4 vCPUs (AMD EPYC).", "Our DFT code, r²SCAN single point, 6 runs (10 atoms): from 14 s (240 k-points, light settings) to 54 s (240 k-points, spin-polarised, light settings) on 4 vCPUs, summing to 2.7 min.", "Our DFT code, r²SCAN relaxation, 2 runs (10 atoms): 18 s (96 k-points, 5 steps) and 72 s (240 k-points, 9 steps) on 4 vCPUs (Intel Xeon 6975P-C).", "Our DFT code, r²SCAN single point with band energies (10 atoms, 256 k-points, bands at 218 k-points): 39 s on 4 vCPUs (AMD EPYC 9R45).", "Our DFT code, r²SCAN single point with density of states (10 atoms, 162 k-points, 1,296-point k-mesh for the density of states): 43 s on 4 vCPUs (AMD EPYC 9R45).", "Our DFT code, r²SCAN+SOC single point with density of states (10 atoms, 162 k-points, 1,296-point k-mesh for the density of states): 5 s on one H100 GPU.", "Together these used 23 vCPU-minutes and 5 s of an H100."]}}